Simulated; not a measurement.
{"property": "adsorption energy", "adsorbate": "SiMe2(NMe2)2", "adsorbate_name": "bis(dimethylamino)dimethylsilane", "adsorbate_formula": "C6H18N2Si", "surface": "bare Ru(0001)", "series": ["Adsorption of SiMe2(NMe2)2 on the close-packed faces of bare metals, changing the metal", "Adsorption of SiMe2(NMe2)2 on the metals, nitrides and oxides that meet in selective deposition, changing the surface", "Adsorption of SiMe2(NMe2)2 on Ru(0001), changing how the surface is ended"], "definition": "The energy of the slab with one adsorbate, less those of the relaxed clean slab and the free adsorbate, so that a negative one means binding. It has no zero-point, thermal or spin–orbit term.", "method": "Plane-wave PAW DFT, with a dipole correction and Gaussian smearing of 0.2 eV, extrapolated to none. r²SCAN+rVV10 relaxed the slabs at a cutoff of 570 eV with a shifted 2×2 mesh, and their energies are single points with a shifted 3×3 mesh. rev-vdW-DF2 and vdW-DF2 each relaxed the lowest structure and its references again, with no search of its own (so a looser form may be lower in it) and with the slab scaled to its own lattice, at 510 eV (570 for vdW-DF2). The free adsorbate is in a box, at Γ with 0.01 eV of smearing, relaxed from a conformer that the learned potential OrbMol chose. The DFT code's cutoffs are the middle of a smooth edge, and its single points have its search for lower electronic states. The slab's runs have no spin.", "slab": "The slab was cut from the bulk crystal, with 4 atomic layers. The lowest 2 are held at the bulk's places. Its cell has 64 Ru, and one adsorbate on one side, which is 0.99 per nm².", "search": "The learned potential PET-MAD with D3 and another learned potential proposed poses from 240 starts and 48 further moves. DFT took a few steps in 8 trials, and went on to relax 2. The search was for the whole molecule, and didn't look for its reactions, whose products may lie much lower. Starts were put in contact, so a barrier may lie between the gas and a structure here.", "known_errors": "Against 16 measured energies of NH₃ and small organic molecules on Cu, Ag, Au and Pt, r²SCAN+rVV10 failed our check. It missed them by 0.22 eV on average (31% of their mean), always binding too strongly, and changes between like cases by 0.22 eV (42%). The other methods' errors in the energies were 11% in rev-vdW-DF2, 34% in vdW-DF2 and 55% in RPBE (4 cases). None of those adsorbates had Si. Against the RPA on its own structures, on Cu, Ru, Mo and TiN, r²SCAN+rVV10 bound molecules more strongly by 0.42 eV on average (44%, in 38 cases), and atoms and radicals by 0.45 eV (12%, in 17). rev-vdW-DF2 did so by 21% and 13%. In 70 random cases, two searches that were at least as thorough as this one differed by over 0.05 eV in five (by up to 1.2 eV, or about 50%), and in a sixth only one of them found a minimum with the molecule whole. So a lower structure is missed in a few per cent or more. In 25 cases, 1.3 to 2 times the area moved the energy by 0.02 eV on average (1%), and 0.19 at most. On ten metallic faces two more held layers moved CO's and O's energies by 0.06 eV on average (2%), and by 0.13 at most.", "adsorption_energy_eV": {"r²SCAN+rVV10": -2.08, "rev-vdW-DF2": -1.68, "vdW-DF2": -0.9}, "agreement": "The 3 functionals agree on the sign. They span 1.18 eV, or 57% of r²SCAN+rVV10's value.", "log10_of_the_desorption_rate_per_s": {"about": "Only an estimate, which takes the binding energy for the barrier. Its prefactor of 1e16 per second is assumed, and could be off by two or three powers of ten. Each 0.1 eV of error in the energy is about another, and r²SCAN+rVV10 mostly binds too strongly, so the true rate is probably higher, and may lie outside the range. A reaction may come first.", "150 °C": {"r²SCAN+rVV10": -9, "range_over_the_functionals": [-9, 5]}, "300 °C": {"r²SCAN+rVV10": -2, "range_over_the_functionals": [-2, 8]}}, "in_r²SCAN+rVV10": {"geometry": {"about": "A bond here is a distance within 0.4 Å of the sum of two covalent radii, or 0.3 Å with H.", "binding": "2 of its N are each bonded to 1 Ru of the surface.", "bonds_to_the_surface": {"adsorbate N (which had bonds to 2 C and 1 Si) to surface Ru": {"ang": [2.31, 2.31], "bond_index_ICOBI": [0.28, 0.28]}}, "height_of_its_lowest_N_over_the_outermost_Ru_ang": 2.39, "its_most_changed_bonds_free_and_adsorbed_ang": {"Si–N": [[1.724, 1.797], [1.724, 1.797]], "C–N": [[1.445, 1.485], [1.445, 1.483], [1.448, 1.485], [1.448, 1.483]], "Si–C": [[1.871, 1.854], [1.871, 1.878]]}, "largest_move_in_the_slab_but_for_H_ang": {"Ru": 0.1}, "shortest_distance_to_its_periodic_images_ang": 3.63}, "parts_of_the_energy_eV": {"straining_the_slab": 0.17, "straining_the_adsorbate": 0.74, "between_its_periodic_images_without_the_slab": -0.01, "joining_the_two_in_those_shapes": -2.98}, "rVV10's_term_within_the_whole_eV": -1.06, "bader_charges_e": {"net_on_the_adsorbate's_atoms": 0.05, "at_its_closest_bonds_before_and_after": {"adsorbate N (which had bonds to 2 C and 1 Si)": [-1.53, -1.43], "surface Ru": [-0.06, 0.08]}}, "dipole_of_the_free_adsorbate_debye": 0.06, "work_function_clean_and_covered_eV": [5.15, 3.06], "d_band_centre_of_the_clean_site_from_the_fermi_level_eV": {"Ru": -1.59}, "structure": {"about": "In Å, from the slab's nearest atom, with z along the outward normal.", "cell_ang": [[10.788, 0.0, 0.0], [-5.394, 9.343, 0.0], [0.0, 0.0, 27.0]], "adsorbate": ["Si 1.56 -0.90 3.12", "C 2.02 -1.17 4.92", "H 2.11 -0.21 5.44", "H 1.23 -1.73 5.43", "H 2.95 -1.71 5.08", "C -0.05 0.03 3.16", "H -0.82 -0.58 3.63", "H -0.47 0.37 2.20", "H 0.08 0.92 3.77", "C 2.42 -3.48 2.85", "N 1.37 -2.54 2.39", "C 0.08 -3.11 2.84", "H 2.26 -4.45 2.34", "H 3.42 -3.13 2.58", "H 2.36 -3.65 3.93", "H -0.01 -4.14 2.45", "H -0.76 -2.53 2.46", "H 0.02 -3.16 3.94", "C 4.22 -0.33 2.86", "N 2.87 0.08 2.39", "C 2.70 1.49 2.84", "H 4.43 -1.37 2.60", "H 4.33 -0.19 3.94", "H 4.97 0.30 2.36", "H 1.77 1.91 2.46", "H 3.53 2.09 2.45", "H 2.71 1.56 3.94"], "nearest_atoms_of_the_slab": ["Ru 0.00 0.00 0.00", "Ru 1.38 -2.37 0.09", "Ru 2.74 -0.01 0.09", "Ru 2.73 -4.71 -0.02", "Ru 5.44 -0.01 -0.02", "Ru 0.01 -4.72 -0.02", "Ru 1.36 2.35 -0.02", "Ru 4.09 2.35 -0.02", "Ru -1.35 -2.35 -0.02", "Ru 4.11 -2.37 -0.03", "Ru -1.32 2.33 -0.01", "Ru -2.68 -0.02 -0.01", "Ru 6.77 2.32 -0.01", "Ru 5.43 -4.68 -0.01", "Ru 6.77 -2.36 -0.01", "Ru 2.71 4.66 -0.02"]}}, "as_the_other_functionals_relaxed_it": {"rev-vdW-DF2": {"lattice_longer_by_percent": 0.5, "bond_from_its_N_to_Ru_ang": 2.32}, "vdW-DF2": {"lattice_longer_by_percent": 3.6, "binding": "Its N is near enough to the surface's Ru for a long or partial bond.", "distance_from_its_N_to_Ru_ang": 2.64}}, "orbital_levels_from_the_vacuum_eV": {"about": "An empty level within 1.2 eV of the vacuum is left out.", "r²SCAN+rVV10": {"free_adsorbate": {"highest_filled": -4.92}}}, "runs_below": "They are those on the slab with its adsorbate, and any that ran out of memory. The references' had like inputs, and are left out with their warnings. The first steps were stopped after six on purpose, which the DFT code can call a failure.", "run_times": ["relaxations with a learned potential, and not DFT (91 atoms): 42 s on one shared H100.", "search for poses with the learned potential PET-MAD-S 1.6.0 and D3 (91 atoms): 1,148 s on 16 vCPUs (Intel Xeon).", "r²SCAN+rVV10 first steps from several poses in the DFT code, 2 runs (91 atoms): 726 to 991 s each on 8 vCPUs (AMD EPYC, Intel Xeon).", "r²SCAN+rVV10 relaxation, 2 runs (91 atoms): 54 to 389 s each on 8 vCPUs (AMD EPYC).", "r²SCAN+rVV10 single point (91 atoms): 609 s on 8 vCPUs (AMD EPYC).", "rev-vdW-DF2 relaxation (91 atoms): 107 s on 8 vCPUs (AMD EPYC).", "rev-vdW-DF2 single point (91 atoms): 84 s on 8 vCPUs (AMD EPYC).", "vdW-DF2 relaxation (91 atoms): 209 s on 8 vCPUs (AMD EPYC).", "vdW-DF2 single point (91 atoms): 109 s on 8 vCPUs (AMD EPYC)."]}